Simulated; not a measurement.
{"formula": "C10H10CdCl2N2S2", "space_group": "C2/c", "property": "relaxed structure and formation energy", "method": {"name": "r²SCAN+rVV10", "program": "dft", "known_error": "On molecular and organic crystals with hydrogen in our tests, none with a Hubbard U, it put 14 formation energies 0.1 eV per atom below their measured enthalpies, and made volumes 5% too small, on average. Its competing phases and elements may have used any of our builds. Put on one zero, their energies agreed within 0.13 meV per atom in nine of ten, but about one magnetic run in fifty ended in another state."}, "notes": ["The hull is built from a list of measured and predicted phases of these elements, in the same method. Most of those were relaxed by a learned potential and then loosely by DFT, which in a few left the potential's cell as it was.", "The formation energy leaves out zero-point energy, which matters with so much hydrogen, and in our tests those of compounds rich in N–H bonds lay 0.06 to 0.19 eV per atom below their measured enthalpies.", "The cohesive energy is relative to free atoms, and not to free molecules.", "An organic compound can lie far above the hull and still keep, since its bonds change only over high barriers.", "The groups are judged by their atoms' distances, and leave out bonds to metals.", "A label such as H1 counts that element's sites, in the structure's order.", "Our list of phases has no other structure of this formula, so none was compared.", "In a crystal of molecules, the gap in r²SCAN+rVV10 was typically 35 to 45% narrower than by G₀W₀ in our tests."], "structure": {"cell": {"a": 9.288, "b": 11.365, "c": 13.344, "beta": 107.6}, "sites": [["N", "8f", 0.0142, 0.0588, 0.3805], ["H", "8f", 0.0151, 0.1497, 0.3823], ["H", "8f", 0.0141, 0.2744, 0.8821], ["H", "8f", 0.2239, 0.1672, 0.6924], ["H", "8f", 0.2448, 0.058, 0.4523], ["H", "8f", 0.2581, 0.163, 0.9511], ["Cd", "4e", 0, 0.4574, 0.25], ["C", "8f", 0.0148, 0.179, 0.8814], ["C", "8f", 0.1195, 0.1193, 0.6602], ["C", "8f", 0.121, 0.004, 0.1622], ["C", "8f", 0.1467, 0.0024, 0.4209], ["C", "8f", 0.1509, 0.1183, 0.9216], ["S", "8f", 0.2255, 0.4066, 0.7851], ["Cl", "8f", 0.0359, 0.3338, 0.4094]], "relaxed_in": "r²SCAN+rVV10", "before_relaxation": {"source": "a measured one from the Crystallography Open Database", "space_group": "C2/c", "cell": {"a": 9.364, "b": 11.445, "c": 13.597, "beta": 108.46}, "sites": [["N", "8f", 0.0116, 0.0609, 0.379], ["H", "8f", 0.011, 0.1361, 0.3793], ["H", "8f", 0.0191, 0.2562, 0.8843], ["H", "8f", 0.2062, 0.1604, 0.6863], ["H", "8f", 0.2331, 0.0501, 0.4467], ["H", "8f", 0.243, 0.152, 0.9489], ["Cd", "4e", 0, 0.4568, 0.25], ["C", "8f", 0.0175, 0.175, 0.8823], ["C", "8f", 0.1178, 0.1177, 0.6598], ["C", "8f", 0.1219, 0.0051, 0.1627], ["C", "8f", 0.1455, 0.0065, 0.42], ["C", "8f", 0.1517, 0.1131, 0.9219], ["S", "8f", 0.2223, 0.4077, 0.7849], ["Cl", "8f", 0.0349, 0.3342, 0.4057]]}}, "values": {"formation_energy_eV_per_atom": -0.193, "energy_above_hull_meV_per_atom": 203, "cohesive_energy_eV_per_atom": 4.64, "band_gap_eV": 2.6, "gap_is_direct": false, "least_direct_gap_eV": 2.66, "density_g_per_cm3": 2.01, "volume_Å3_per_atom": 12.43, "magnetic_order": "none", "covalent_groups_of_non_metals_per_formula_unit": {"C5H5NS": 2}, "dimensions_of_bonding": 0, "is_polar": false, "nearest_neighbours_Å": {"N–H": 1.03, "H–C": 1.08, "N–C": 1.35, "C–S": 1.72, "H–Cl": 2.12, "Cd–Cl": 2.49}, "neighbours": {"N": "1 H at 1.03 Å and 2 C at 1.35 and 1.36 Å (C–N–C 124°)", "H1": "1 N at 1.03 Å, facing 1 Cl at 2.12 Å (N–H···Cl 172°)", "H2, H3, H4 and H5": "1 C at 1.08 Å", "Cd": "2 Cl at 2.49 Å and 2 S at 2.53 Å [CdCl₂S₂ tetrahedron, angles 105 to 113°]", "C1, C2 and C5": "1 H at 1.08 Å and 2 C at 1.37 to 1.40 Å (C–C–C 118 to 121°)", "C3": "1 N at 1.36 Å, 1 C at 1.40 Å (N–C–C 117°) and 1 S at 1.72 Å", "C4": "1 H at 1.08 Å, 1 N at 1.35 Å and 1 C at 1.37 Å (N–C–C 120°)", "S": "1 C at 1.72 Å and 1 Cd at 2.53 Å (C–S–Cd 105°)", "Cl": "1 H at 2.12 Å (bonded to another atom) and 1 Cd at 2.49 Å"}, "lowest_mixture_of_other_formulas": [{"formula": "NH4Cl", "space_group": "P-43m", "share_of_atoms": 0.444, "formation_energy_eV_per_atom": -0.706, "structure_is_from": "the Materials Project"}, {"formula": "C", "share_of_atoms": 0.352}, {"formula": "CH4", "space_group": "I-43m", "share_of_atoms": 0.093, "formation_energy_eV_per_atom": -0.258, "structure_is_from": "the Materials Project"}, {"formula": "CdS", "space_group": "P6_3mc", "share_of_atoms": 0.074, "formation_energy_eV_per_atom": -0.786, "structure_is_from": "the Materials Project"}, {"formula": "S", "share_of_atoms": 0.037}], "energy_above_that_mixture_meV_per_atom": 203}, "measured": ["Measured at 130 K: a = 9.364 Å, b = 11.445 Å, c = 13.597 Å and β = 108.46° (Acta Crystallographica E, 2005; COD 2205548). The relaxed volume is 2.9% smaller. In the measured cell, the relaxed fractional coordinates put every atom but H within 0.06 Å of its measured place, and every H within 0.22 Å. A measured place of H is often rough, above all where it was found with X-rays, which hardly see H and put it too near the atom that it is bonded to."], "notes_on_the_results": {"notes": ["DFT reaches this structure both by itself and after a learned potential has taken the relaxation's first steps. No distortion of lower symmetry was looked for, except any that an order of spins or orbitals brings, so the crystal may be unstable against one.", "The strongest bonds, judged by their lengths, form separate CdC₁₀N₂H₁₀S₂Cl₂ groups, and the shortest contact between those is H–Cl at 2.12 Å. Between atoms other than H it is N–Cl at 3.15 Å.", "The formation energy is relative to N₂ molecules, H₂ molecules, hcp Cd, graphite, orthorhombic S₈ and Cl₂ molecules.", "No moments survive from a start with parallel spins.", "The band gap is indirect, from a point near k = (0.44, 0, −0.02) to the zone-boundary point k = (0, 1, 0). The least direct gap lies at a point near k = (0.64, 0.06, −0.03). Here k is in the reciprocal axes of the conventional cell."]}, "run_times": {"relaxation_and_ground_state": ["The learned potential PET-MAD, first guess at the structure, which DFT may not use (54 atoms): 29 s on 4 vCPUs (AMD EPYC).", "r²SCAN+rVV10 single point, 2 runs (54 atoms, 12 k-points, spin-polarised): 12 to 14 s each on 16 vCPUs (AMD EPYC).", "r²SCAN+rVV10 relaxation, 4 runs (54 atoms): from 11 s (12 k-points, 4 steps) to 26 s (12 k-points, 9 steps) on 16 vCPUs, summing to 82 s.", "r²SCAN+rVV10 single point with band energies, 3 runs (54 atoms, 18 k-points): from 12 s (bands at 15 k-points) to 40 s (bands at 58 k-points) on 16 vCPUs, summing to 72 s.", "Together these used 50 vCPU-minutes."]}}